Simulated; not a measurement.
{"subject": "Segregation of Br to the coincidence interface of Cu(111) with β-Si3N4(0001)", "series": ["Guests at the coincidence interface of Cu(111) with β-Si3N4(0001), in which the guest changes", "Br at the interfaces of Cu (fcc), in which the other material or the faces that meet changes"], "method": "Plane-wave PAW r²SCAN, at a cutoff of 510 eV, with no spin–orbit coupling, zero-point energy or entropy. The periodic cell has 116 sites and one guest for every 0.50 nm² of the interface, 7.6 Å from its images. Its size is fixed, and its second interface, whose atoms are held, is 14.0 Å away across the Cu. The learned potential PET-MAD proposed forms at the interface from 20 starts. r²SCAN relaxed 6 of those forms, mostly the likeliest to be lowest. The perfect crystal, in a cell of 108 sites, was searched likewise. The starts had the guest both on sites and in holes, and an atom that it replaces goes to the perfect crystal. A guest beside a vacancy wasn't tried, and a large one may lie lower there. Nor was it tried on the sites of the Si3N4 or inside that, where it may lie lower. Relaxations ran to 0.015 eV/Å, looser than the program's default, on 6 k-points with a Gaussian smearing of 0.25 eV. Each energy is a single point on 42 k-points, at a smearing of 0.15 eV, with a search for lower electronic states, extrapolated to no smearing. In those the program solves a few k-points and interpolates to the rest, which isn't its default, and the search's trials take a coarser mesh. The other cells' meshes are about as dense. The other methods are such single points on r²SCAN's lowest structures, scaled to their own volume of Cu: PBEsol (480 eV, lengths × 0.9964) and RPBE (480 eV, lengths × 1.0269). Neighbours are an element's atoms up to 1.25 times as far as its nearest. A segregation energy is a form's energy less that of the guest's lowest form in the perfect crystal, so a negative one means that the interface binds it. Whether the guest would dissolve or precipitate isn't tested.", "known_errors": "In our tests on 6 cases at interfaces, twice the area moved the lowest segregation energy by 0.04 eV on average (8% of the mean size, and at most 0.11 eV), and the change in the work of separation by 0.07 eV on average (8% of the mean size, and at most 0.18 eV). Harder searches on other potentials found a form over 0.05 eV lower, in the bulk or at the interface, in none of 20 random cases, and on the faces in 4 of 20. None of those tests had a compound wire or SiO2. ", "lab_check": "Too few measurements could be compared to pass or fail our segregation energies at interfaces. Against the only one, a loosely measured enthalpy at Al's interface with Al₂O₃, r²SCAN bound the guest too weakly, by 57% of the measured size.", "clean_interface": {"method": "r²SCAN", "surface_cells_of_wire_and_partner": [9, 1], "angle_between_their_shortest_lattice_vectors_deg": 0.0, "wire_strain_percent": 0, "partner_principal_strains_percent": [-0.3, -0.3], "wire_thickness_A": 14.0, "partner_thickness_A": 11.8, "wire_atoms_in_a_full_layer": 9, "wire_atoms_added_at_the_interface": -3, "wires_outer_layers": [{"atoms": 6, "spacing_from_the_partners_first_layer_A": 1.36}], "pairs_across_the_interface": {"Cu-N": {"shortest_A": 2.0, "within_2.44_A": {"pairs_per_nm2": 12.0, "mean_A": 2.01}}, "Cu-Si": {"shortest_A": 2.43, "within_2.92_A": {"pairs_per_nm2": 12.0, "mean_A": 2.51}}}, "work_of_separation_J_m2": 2.74, "parted_face": "The faces keep the interface's own arrangement or number of atoms, so they aren't both perfect.", "work_of_adhesion_against_a_perfect_face_J_m2": 2.17, "work_of_parting_one_layer_within_the_wire_J_m2": 2.68, "found_by": "learned potentials' searches over translations and the number of the wire's atoms, with the lowest forms relaxed in r²SCAN. The orientation and termination were chosen, and the interface was kept sharp."}, "in_the_perfect_crystal": [{"form": "in place of Cu", "r²SCAN": {"site_without_the_guest": {"neighbours": "12 Cu at a mean 2.53 Å", "Voronoi_volume_A3": 11.4}, "guest_to_neighbours_A": {"Cu": [2.64, 2.64, 2.64, 2.64, 2.64, 2.64, 2.64, 2.64, 2.64, 2.64, 2.64, 2.64]}, "guest_Voronoi_volume_A3": 13.0, "largest_move_of_the_host_A": 0.11, "guest_Bader_charge_e": -0.46}}], "at_the_interface": [{"form": "in place of Cu, 2.3 Å from the plane (the roomiest site)", "such_places_per_nm2": 6.02, "r²SCAN": {"site_without_the_guest": {"neighbours": "10 Cu at a mean 2.51 Å", "Voronoi_volume_A3": 13.0}, "guest_off_that_site_A": 0.61, "guest_to_neighbours_A": {"Cu": [2.41, 2.43, 2.59, 2.61, 2.66, 2.85, 2.88, 2.88], "N": [3.08, 3.56]}, "guest_Voronoi_volume_A3": 15.6, "largest_move_of_the_host_A": 0.25, "guest_Bader_charge_e": -0.45, "segregation_energy_eV": -1.48}}, {"form": "in place of Cu, 0.8 Å from the plane", "such_places_per_nm2": 6.02, "r²SCAN": {"site_without_the_guest": {"neighbours": "1 N at a mean 2.01 Å, 7 Cu at a mean 2.57 Å and 3 Si at a mean 2.94 Å", "Voronoi_volume_A3": 12.8}, "guest_off_that_site_A": 0.83, "guest_to_neighbours_A": {"Si": [2.33], "Cu": [2.36, 2.37, 2.65], "N": [2.8, 2.93, 3.04, 3.18, 3.46]}, "guest_Voronoi_volume_A3": 16.3, "largest_move_of_the_host_A": 0.55, "guest_Bader_charge_e": -0.59, "segregation_energy_eV": -1.25}}, {"form": "in place of Cu, 0.9 Å from the plane", "such_places_per_nm2": 6.02, "r²SCAN": {"site_without_the_guest": {"neighbours": "1 N at a mean 2.00 Å, 7 Cu at a mean 2.52 Å and 2 Si at a mean 2.69 Å", "Voronoi_volume_A3": 12.2}, "guest_off_that_site_A": 0.8, "guest_to_neighbours_A": {"Si": [2.3], "Cu": [2.35, 2.38, 2.62, 2.66, 2.93], "N": [2.77, 2.92, 3.15, 3.27]}, "guest_Voronoi_volume_A3": 15.0, "largest_move_of_the_host_A": 0.41, "guest_Bader_charge_e": -0.62, "segregation_energy_eV": -0.73}}, {"form": "in place of Cu, 2.7 Å from the plane", "such_places_per_nm2": 6.02, "r²SCAN": {"site_without_the_guest": {"neighbours": "11 Cu at a mean 2.53 Å", "Voronoi_volume_A3": 12.3}, "guest_off_that_site_A": 0.51, "guest_to_neighbours_A": {"Cu": [2.42, 2.48, 2.49, 2.51, 2.53, 2.75, 2.82, 2.82, 2.86, 2.95], "Si": [3.24], "N": [3.28, 3.87]}, "guest_Voronoi_volume_A3": 14.1, "largest_move_of_the_host_A": 0.26, "guest_Bader_charge_e": -0.43, "segregation_energy_eV": -0.38}}, {"form": "in place of Cu, 2.7 Å from the plane (the tightest site)", "such_places_per_nm2": 6.02, "r²SCAN": {"site_without_the_guest": {"neighbours": "12 Cu at a mean 2.53 Å", "Voronoi_volume_A3": 11.4}, "guest_to_neighbours_A": {"Cu": [2.49, 2.5, 2.53, 2.57, 2.58, 2.59, 2.62, 2.66, 2.69, 2.81, 2.85, 2.88]}, "guest_Voronoi_volume_A3": 13.0, "largest_move_of_the_host_A": 0.25, "guest_Bader_charge_e": -0.47, "segregation_energy_eV": -0.03}}, {"form": "interstitial, 1.2 Å from the plane", "such_places_per_nm2": 6.02, "r²SCAN": {"nearest_site_of_the_clean_cell_A": 1.9, "guest_to_neighbours_A": {"Si": [2.31], "Cu": [2.32, 2.39, 2.42, 2.48, 2.57], "N": [2.76, 2.9, 3.27]}, "guest_Voronoi_volume_A3": 13.7, "largest_move_of_the_host_A": 0.51, "guest_Bader_charge_e": -0.64, "segregation_energy_eV": 0.07}}], "lowest_form": {"segregation_energy_eV": {"r²SCAN": -1.48, "PBEsol": -1.32, "RPBE": -1.33}, "agreement": "The methods agree on the sign. In r²SCAN, PBEsol and RPBE the interface binds the guest. They span 0.16 eV, or 11% of the largest."}, "cohesion": {"method": "The cell is parted between its two materials by 13 Å of vacuum, with a dipole correction, and relaxed. The change in the work of separation is the guest's energy on the faces less that in its lowest form at the interface (Rice and Wang's measure), so a positive one strengthens it and a negative one embrittles it. This is ideal brittle parting, with no plasticity, and it matters only as far as the guest gathers there. r²SCAN relaxed 5 of the potential's forms on the faces. Some places that would also draw an added Cu atom out of the perfect crystal aren't counted for an added guest. The two materials stay joined at the cell's second interface.", "lab_check": "This sort missed its lab check, of the sign of a guest's effect on adhesion. With the guest in the lowest form that counted on either face, r²SCAN (in some cases r²SCAN+rVV10) had the right sign in 12 of 13 cases where it lowers a measured adhesion, and in 6 of 11 where it raises one (3 of 11 before we found values on oxides' faces unsound, and stopped counting them). With the guest kept on the wire's face those were 9 of 13 and 9 of 11. Most of the measurements are loose, and a bare face can be far more reactive than a real one.", "doubts": ["Some of these results are doubtful; see the notes after them."], "with_the_guest_on_the_face_of_the_wire": {"form": "added, 2.0 Å beyond the outermost plane of the face of Cu", "r²SCAN": {"guest_to_neighbours_A": {"Cu": [2.46, 2.46, 2.46]}, "largest_move_of_the_host_A": 0.1, "guest_Bader_charge_e": -0.48, "change_in_work_function_eV": 0.28, "segregation_energy_eV": -4.69}, "change_in_work_of_separation_eV_per_guest": {"r²SCAN": -3.2, "PBEsol": -2.96, "RPBE": -2.79}, "at_this_coverage": {"r²SCAN": {"J_m2": -1.03, "percent_of_the_clean_work": -37.6}}, "agreement": "The methods agree on the sign. In r²SCAN, PBEsol and RPBE it lowers the work of separation of the interface. They span 0.41 eV, or 13% of the largest."}, "with_the_guest_on_the_face_of_the_other_material": {"form": "added, 1.8 Å beyond the outermost plane of the face of Si3N4", "r²SCAN": {"guest_to_neighbours_A": {"Si": [2.2]}, "largest_move_of_the_host_A": 0.39, "guest_Bader_charge_e": -0.69, "change_in_work_function_eV": 1.49, "segregation_energy_eV": -3.52}, "change_in_work_of_separation_eV_per_guest": {"r²SCAN": -2.04, "PBEsol": -1.85, "RPBE": -1.95}, "at_this_coverage": {"r²SCAN": {"J_m2": -0.66, "percent_of_the_clean_work": -23.9}}, "agreement": "The methods agree on the sign. In r²SCAN, PBEsol and RPBE it lowers the work of this parting, which isn't the easiest. They span 0.19 eV, or 9% of the largest."}, "notes_on_the_results": {"doubts": ["In r²SCAN, on the faces, the final single point has forces of up to 0.59 eV/Å, so the form may lie somewhat lower.", "The clean Cu parts more easily within itself, so this isn't where the joint would break, and its own atoms may also gain by staying on the other face.", "So its faces are metastable, and the value of a guest that disturbs them is unsure by up to about 0.7 eV.", "The bare Si3N4 is rough and soft. "]}}, "structure": {"about": "The lowest form at the interface, relaxed in r²SCAN, in Å, from the guest outwards. The interface is normal to z.", "cell": [[7.585, 0.0, 0.0], [-3.792, 6.569, 0.0], [0.0, 0.0, 25.863]], "atoms": "Br 0.00 0.00 0.00; Cu -1.07 2.08 -0.56; Cu -2.37 -0.17 -0.51; Cu 1.55 2.02 -0.46; Cu 1.67 -1.04 1.72; Cu -1.02 -2.41 -0.42; Cu -1.03 0.55 -2.60; Cu 2.84 -0.22 -0.44; Cu 1.55 -2.39 -0.42; Cu 1.55 0.54 -2.55; Cu 0.26 -1.66 -2.54; N -0.90 0.43 2.91; Si -0.63 -1.30 3.02; Si 0.45 1.56 3.00; Cu 0.28 -3.09 1.63; N 1.81 0.47 3.03; Cu 3.05 1.19 1.62; Cu 0.28 2.73 -2.55; Cu -2.27 -1.67 -2.52; Cu 1.55 3.25 1.63; Si -2.52 1.06 3.01; Cu -3.55 2.01 -0.44; Cu 2.79 -1.66 -2.53; N -2.26 -1.89 3.04; Cu -2.29 2.75 -2.54; Cu -3.55 0.55 -2.54; Cu 4.23 -0.96 1.64; Cu 2.88 -3.27 1.64; N -2.26 2.77 3.05; Cu 4.04 -2.39 -0.41; Cu 0.27 1.25 -4.59; Cu -0.99 -0.94 -4.58; N 0.11 -1.78 4.52; Cu 1.53 -0.94 -4.59; N 0.49 2.44 4.50; Si 2.66 -0.02 4.46; Cu -2.27 1.26 -4.60; Si 1.50 -2.81 4.46; N 2.87 -1.74 4.37; Cu 2.81 1.26 -4.59; Cu 0.27 -3.13 -4.59; N -3.34 0.65 4.51; N -0.91 0.45 5.91; Cu -4.81 2.73 -2.52; Si -0.72 -1.27 5.94; Si 0.47 1.48 5.94; Cu 4.07 -0.94 -4.60; Cu 2.81 -3.13 -4.60; N 1.87 0.46 5.93; Si -2.50 1.13 5.94; N -2.30 -1.96 5.93; Cu 0.28 -0.22 -6.67; Si 4.47 -2.41 4.46; N -2.31 2.85 5.94; Cu -0.97 1.94 -6.67; Cu -2.21 -0.21 -6.67; Cu 1.55 1.96 -6.63; Cu -0.96 -2.41 -6.63; Cu 2.81 -0.22 -6.64; Cu 1.55 -2.42 -6.64; N 0.08 -1.76 7.40; Cu 5.33 -3.12 -4.59; Cu -3.49 1.95 -6.63; N 0.49 2.43 7.39; Si 2.67 -0.02 7.38; Si 1.49 -2.77 7.38; N 2.87 -1.74 7.37; N -3.33 0.68 7.39; Cu 4.10 -2.42 -6.64; Cu 1.53 0.51 -8.69; Cu 0.31 -1.69 -8.70; N -0.92 0.46 8.85; Si 4.45 -2.42 7.38; Si -0.73 -1.26 8.85; Si 0.46 1.49 8.84; Cu -0.95 0.48 -8.97; N 1.86 0.47 8.83; Cu 0.31 2.66 -8.69; Cu -2.17 -1.69 -8.68; Si -2.51 1.14 8.85; Cu 2.84 -1.70 -8.66; Cu -2.22 2.63 -8.67; N -2.31 -1.96 8.83; Cu -3.47 0.48 -8.69; N -2.33 2.86 8.84; Cu -4.74 2.67 -8.64; N 0.08 -1.74 10.30; N 0.48 2.43 10.29; Si 2.67 -0.01 10.28; Si 1.48 -2.76 10.28; Cu 1.60 -0.88 -10.66; N 2.86 -1.73 10.30; N -3.34 0.69 10.30; Cu 2.81 1.22 -10.64; Cu 0.36 1.29 -11.02; Cu -0.86 -1.07 -11.02; Cu 0.34 -3.24 -10.64; Cu -2.29 1.17 -11.02; Si 4.45 -2.42 10.28; Cu 2.76 -3.25 -10.66; Cu 4.23 -1.05 -10.66; N -0.93 0.46 11.81; Si -0.72 -1.25 11.77; N 1.84 0.48 11.72; Si 0.45 1.50 11.77; Si -2.52 1.14 11.77; N -2.30 -1.95 11.72; N -2.33 2.86 11.72; Cu 5.44 -3.15 -10.64; N 0.09 -1.74 -12.66; N 0.47 2.45 -12.66; Si 2.67 0.03 -12.70; Si 1.44 -2.77 -12.70; N -3.35 0.68 -12.66; N 2.86 -1.73 -12.70; Si 4.48 -2.43 -12.70"}, "run_times": ["relaxations with the learned potential PET-MAD, which propose the guest's sites, 3 runs (108 to 116 atoms): 103 to 354 s each on 16 vCPUs (AMD EPYC).", "r²SCAN relaxation, 22 runs (108 to 117 atoms): 95 to 711 s each on 8 vCPUs (AMD EPYC, AMD EPYC 9755, Intel Xeon).", "r²SCAN single point, with a search for lower electronic states, in the DFT code, 3 runs (108 to 116 atoms): 29 to 62 s each on one H200.", "r²SCAN single point, with a search for lower electronic states, in the DFT code, 10 runs (108 to 117 atoms): 609 to 2,902 s each on 16 vCPUs (AMD EPYC, AMD EPYC 9755, Intel Xeon 6975P-C, Intel Xeon Platinum 8259CL, Intel Xeon Platinum 8375C).", "PBEsol stresses of the perfect crystal, for its lattice, in the DFT code (1 atoms): 4 s on 16 vCPUs (AMD EPYC).", "PBEsol single point, with a search for lower electronic states, in the DFT code, 6 runs (108 to 117 atoms): 27 to 35 s each on one H100.", "PBEsol single point, with a search for lower electronic states, in the DFT code, 2 runs (108 to 116 atoms): 22 to 25 s each on one H200.", "RPBE stresses of the perfect crystal, for its lattice, in the DFT code (1 atoms): 5 s on 16 vCPUs (AMD EPYC).", "RPBE single point, with a search for lower electronic states, in the DFT code, 6 runs (108 to 117 atoms): 24 to 31 s each on one H100.", "RPBE single point, with a search for lower electronic states, in the DFT code, 2 runs (116 atoms): 24 to 31 s each on one H200."]}